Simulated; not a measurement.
{"series": "the reactions of one bond (at Si185–N166, one of the stack's own Si–N bonds) in a stack of Si₂N₂O on Si(001), by the reagent", "what_changes": "the reagent", "about": "These values are gathered from the members' own records, and the series may have further members that aren't given here. A pair of members is compared in the methods that have both. The methods disagree on it if two put it in opposite orders, each by more than any stated margin, and it's otherwise too close to tell if one is within that margin. Signs are counted likewise. A percentage is null where the mean size is within the margin. Agreement between methods doesn't show that they're right.", "quantities": [{"quantity": "the barrier from the start, in eV", "methods_and_checks": ["Plane-wave PAW DFT, with waves that fade out about a cutoff of 510 eV and end at 561, the one k-point (¼, ¼, ¼) and 0.01 eV of Gaussian smearing. A learned potential proposed each route, and r²SCAN and HSE06 each relaxed its ends and its elastic band, unless a member's note says otherwise. The other hybrids are single points on HSE06's path, and the other functionals on r²SCAN's. Each member has its own lowest route, so the partner atoms can differ, as well as what the series changes. A route has a start and an end. Each is this route's own local minimum, with the reactants or the products side by side, and their lowest form can lie well under it. Against 10 measured activation energies of H₂'s reaction with dangling bonds and of the H's loss, with zero-point terms, HSE06 was 0.35 eV off on average (16% of their size). That missed our marks, but beat predicting no change between like cases. The others' mean misses were: HISS 0.36 eV (17%), r²SCAN 0.39 eV (18%). At the Si and Ge of a channel, its barriers counted from H₂ in the gas were on average 0.33 eV too low (21%), and its energies to free an H atom 0.48 eV too high (18%). Some of the measured barriers count from H₂ dissolved in the oxide, which could move that first error by 0.1 eV (6%) either way. Those are all in Si, SiGe, SiC or SiO₂, and no other material's, passivant's or step's energy was checked."], "members": [{"member": "HF", "note": "The step is Si–N + HF → Si–F + H–N. In HSE06 and r²SCAN the step between the relaxed ends differs from its name, as N152–Si209 also forms and N167–Si185 also forms. In HSE06 and r²SCAN an atom over 5 Å away moves by over 0.4 Å between the ends, so the energies may include a change in the stack itself. In HSE06 and r²SCAN the top is that of the reactants' approach, and F245–H246 breaks between later images, so no rates are given. In HSE06 the path passes a well of at least 0.28 eV, so it is more than one step, and only one of its tops was climbed. In r²SCAN the path passes a well of at least 0.35 eV, so it is more than one step, and only one of its tops was climbed. ", "HSE06": 0.57, "HISS": 0.57, "r²SCAN": 0.52, "r²SCAN+rVV10": 0.51, "RPBE": 0.59}, {"member": "H₂", "note": "The step is Si–N + H₂ → Si–H + H–N. In HSE06 and r²SCAN the top is that of the reactants' approach, and H245–H246 breaks between later images, so no rates are given. ", "HSE06": 0.89, "HISS": 0.9, "r²SCAN": 0.85, "r²SCAN+rVV10": 0.84, "RPBE": 0.9}], "agreement": {"margin": 0.05, "all methods": {"on_each_member's_sign": {"agree": 2, "disagree": 0}, "on_each_pair's_order": {"agree": 1, "disagree": 0}}, "HISS against HSE06": {"on_each_member's_sign": {"agree": 2, "disagree": 0}, "on_each_pair's_order": {"agree": 1, "disagree": 0}, "mean_difference": 0.005, "mean_absolute_difference_as_percent_of_the_mean_size": 0.7, "mean_absolute_difference_in_changes_between_members_as_percent_of_their_mean_size": 3.1}, "r²SCAN against HSE06": {"on_each_member's_sign": {"agree": 2, "disagree": 0}, "on_each_pair's_order": {"agree": 1, "disagree": 0}, "mean_difference": -0.045, "mean_absolute_difference_as_percent_of_the_mean_size": 6.2, "mean_absolute_difference_in_changes_between_members_as_percent_of_their_mean_size": 3.1}, "r²SCAN+rVV10 against HSE06": {"on_each_member's_sign": {"agree": 2, "disagree": 0}, "on_each_pair's_order": {"agree": 1, "disagree": 0}, "mean_difference": -0.055, "mean_absolute_difference_as_percent_of_the_mean_size": 7.5, "mean_absolute_difference_in_changes_between_members_as_percent_of_their_mean_size": 3.1}, "RPBE against HSE06": {"on_each_member's_sign": {"agree": 2, "disagree": 0}, "on_each_pair's_order": {"agree": 1, "disagree": 0}, "mean_difference": 0.015, "mean_absolute_difference_as_percent_of_the_mean_size": 2.1, "mean_absolute_difference_in_changes_between_members_as_percent_of_their_mean_size": 3.1}}}, {"quantity": "the reverse barrier, in eV", "methods_and_checks": ["Plane-wave PAW DFT, with waves that fade out about a cutoff of 510 eV and end at 561, the one k-point (¼, ¼, ¼) and 0.01 eV of Gaussian smearing. A learned potential proposed each route, and r²SCAN and HSE06 each relaxed its ends and its elastic band, unless a member's note says otherwise. The other hybrids are single points on HSE06's path, and the other functionals on r²SCAN's. Each member has its own lowest route, so the partner atoms can differ, as well as what the series changes. A route has a start and an end. Each is this route's own local minimum, with the reactants or the products side by side, and their lowest form can lie well under it. Against 10 measured activation energies of H₂'s reaction with dangling bonds and of the H's loss, with zero-point terms, HSE06 was 0.35 eV off on average (16% of their size). That missed our marks, but beat predicting no change between like cases. The others' mean misses were: HISS 0.36 eV (17%), r²SCAN 0.39 eV (18%). At the Si and Ge of a channel, its barriers counted from H₂ in the gas were on average 0.33 eV too low (21%), and its energies to free an H atom 0.48 eV too high (18%). Some of the measured barriers count from H₂ dissolved in the oxide, which could move that first error by 0.1 eV (6%) either way. Those are all in Si, SiGe, SiC or SiO₂, and no other material's, passivant's or step's energy was checked."], "members": [{"member": "HF", "note": "The step is Si–N + HF → Si–F + H–N. In HSE06 and r²SCAN the step between the relaxed ends differs from its name, as N152–Si209 also forms and N167–Si185 also forms. In HSE06 and r²SCAN an atom over 5 Å away moves by over 0.4 Å between the ends, so the energies may include a change in the stack itself. In HSE06 and r²SCAN the top is that of the reactants' approach, and F245–H246 breaks between later images, so no rates are given. In HSE06 the path passes a well of at least 0.28 eV, so it is more than one step, and only one of its tops was climbed. In r²SCAN the path passes a well of at least 0.35 eV, so it is more than one step, and only one of its tops was climbed. ", "HSE06": 2.42, "HISS": 2.59, "r²SCAN": 2.36, "r²SCAN+rVV10": 2.33, "RPBE": 2.12}, {"member": "H₂", "note": "The step is Si–N + H₂ → Si–H + H–N. In HSE06 and r²SCAN the top is that of the reactants' approach, and H245–H246 breaks between later images, so no rates are given. ", "HSE06": 1.77, "HISS": 1.93, "r²SCAN": 1.68, "r²SCAN+rVV10": 1.67, "RPBE": 1.49}], "agreement": {"margin": 0.05, "all methods": {"on_each_member's_sign": {"agree": 2, "disagree": 0}, "on_each_pair's_order": {"agree": 1, "disagree": 0}}, "HISS against HSE06": {"on_each_member's_sign": {"agree": 2, "disagree": 0}, "on_each_pair's_order": {"agree": 1, "disagree": 0}, "mean_difference": 0.165, "mean_absolute_difference_as_percent_of_the_mean_size": 7.9, "mean_absolute_difference_in_changes_between_members_as_percent_of_their_mean_size": 1.5}, "r²SCAN against HSE06": {"on_each_member's_sign": {"agree": 2, "disagree": 0}, "on_each_pair's_order": {"agree": 1, "disagree": 0}, "mean_difference": -0.075, "mean_absolute_difference_as_percent_of_the_mean_size": 3.6, "mean_absolute_difference_in_changes_between_members_as_percent_of_their_mean_size": 4.6}, "r²SCAN+rVV10 against HSE06": {"on_each_member's_sign": {"agree": 2, "disagree": 0}, "on_each_pair's_order": {"agree": 1, "disagree": 0}, "mean_difference": -0.095, "mean_absolute_difference_as_percent_of_the_mean_size": 4.5, "mean_absolute_difference_in_changes_between_members_as_percent_of_their_mean_size": 1.5}, "RPBE against HSE06": {"on_each_member's_sign": {"agree": 2, "disagree": 0}, "on_each_pair's_order": {"agree": 1, "disagree": 0}, "mean_difference": -0.29, "mean_absolute_difference_as_percent_of_the_mean_size": 13.8, "mean_absolute_difference_in_changes_between_members_as_percent_of_their_mean_size": 3.1}}}, {"quantity": "the reaction energy, in eV", "methods_and_checks": ["Plane-wave PAW DFT, with waves that fade out about a cutoff of 510 eV and end at 561, the one k-point (¼, ¼, ¼) and 0.01 eV of Gaussian smearing. A learned potential proposed each route, and r²SCAN and HSE06 each relaxed its ends and its elastic band, unless a member's note says otherwise. The other hybrids are single points on HSE06's path, and the other functionals on r²SCAN's. Each member has its own lowest route, so the partner atoms can differ, as well as what the series changes. A route has a start and an end. Each is this route's own local minimum, with the reactants or the products side by side, and their lowest form can lie well under it. Against 10 measured activation energies of H₂'s reaction with dangling bonds and of the H's loss, with zero-point terms, HSE06 was 0.35 eV off on average (16% of their size). That missed our marks, but beat predicting no change between like cases. The others' mean misses were: HISS 0.36 eV (17%), r²SCAN 0.39 eV (18%). At the Si and Ge of a channel, its barriers counted from H₂ in the gas were on average 0.33 eV too low (21%), and its energies to free an H atom 0.48 eV too high (18%). Some of the measured barriers count from H₂ dissolved in the oxide, which could move that first error by 0.1 eV (6%) either way. Those are all in Si, SiGe, SiC or SiO₂, and no other material's, passivant's or step's energy was checked."], "members": [{"member": "HF", "note": "The step is Si–N + HF → Si–F + H–N. In HSE06 and r²SCAN the step between the relaxed ends differs from its name, as N152–Si209 also forms and N167–Si185 also forms. In HSE06 and r²SCAN an atom over 5 Å away moves by over 0.4 Å between the ends, so the energies may include a change in the stack itself. In HSE06 and r²SCAN the top is that of the reactants' approach, and F245–H246 breaks between later images, so no rates are given. In HSE06 the path passes a well of at least 0.28 eV, so it is more than one step, and only one of its tops was climbed. In r²SCAN the path passes a well of at least 0.35 eV, so it is more than one step, and only one of its tops was climbed. ", "HSE06": -1.86, "HISS": -2.02, "r²SCAN": -1.83, "r²SCAN+rVV10": -1.82, "RPBE": -1.53}, {"member": "H₂", "note": "The step is Si–N + H₂ → Si–H + H–N. In HSE06 and r²SCAN the top is that of the reactants' approach, and H245–H246 breaks between later images, so no rates are given. ", "HSE06": -0.88, "HISS": -1.03, "r²SCAN": -0.83, "r²SCAN+rVV10": -0.82, "RPBE": -0.59}], "agreement": {"margin": 0.05, "all methods": {"on_each_member's_sign": {"agree": 2, "disagree": 0}, "on_each_pair's_order": {"agree": 1, "disagree": 0}}, "HISS against HSE06": {"on_each_member's_sign": {"agree": 2, "disagree": 0}, "on_each_pair's_order": {"agree": 1, "disagree": 0}, "mean_difference": -0.155, "mean_absolute_difference_as_percent_of_the_mean_size": 11.3, "mean_absolute_difference_in_changes_between_members_as_percent_of_their_mean_size": 1.0}, "r²SCAN against HSE06": {"on_each_member's_sign": {"agree": 2, "disagree": 0}, "on_each_pair's_order": {"agree": 1, "disagree": 0}, "mean_difference": 0.04, "mean_absolute_difference_as_percent_of_the_mean_size": 2.9, "mean_absolute_difference_in_changes_between_members_as_percent_of_their_mean_size": 2.0}, "r²SCAN+rVV10 against HSE06": {"on_each_member's_sign": {"agree": 2, "disagree": 0}, "on_each_pair's_order": {"agree": 1, "disagree": 0}, "mean_difference": 0.05, "mean_absolute_difference_as_percent_of_the_mean_size": 3.6, "mean_absolute_difference_in_changes_between_members_as_percent_of_their_mean_size": 2.0}, "RPBE against HSE06": {"on_each_member's_sign": {"agree": 2, "disagree": 0}, "on_each_pair's_order": {"agree": 1, "disagree": 0}, "mean_difference": 0.31, "mean_absolute_difference_as_percent_of_the_mean_size": 22.6, "mean_absolute_difference_in_changes_between_members_as_percent_of_their_mean_size": 4.1}}}, {"quantity": "the top's height over the separated reactants, with the site neutral, any molecule in the gas and any carrier at the band edge of Si, in eV", "methods_and_checks": ["Plane-wave PAW DFT, with waves that fade out about a cutoff of 510 eV and end at 561, the one k-point (¼, ¼, ¼) and 0.01 eV of Gaussian smearing. A learned potential proposed each route, and r²SCAN and HSE06 each relaxed its ends and its elastic band, unless a member's note says otherwise. The other hybrids are single points on HSE06's path, and the other functionals on r²SCAN's. Each member has its own lowest route, so the partner atoms can differ, as well as what the series changes. A route has a start and an end. Each is this route's own local minimum, with the reactants or the products side by side, and their lowest form can lie well under it. Against 10 measured activation energies of H₂'s reaction with dangling bonds and of the H's loss, with zero-point terms, HSE06 was 0.35 eV off on average (16% of their size). That missed our marks, but beat predicting no change between like cases. The others' mean misses were: HISS 0.36 eV (17%), r²SCAN 0.39 eV (18%). At the Si and Ge of a channel, its barriers counted from H₂ in the gas were on average 0.33 eV too low (21%), and its energies to free an H atom 0.48 eV too high (18%). Some of the measured barriers count from H₂ dissolved in the oxide, which could move that first error by 0.1 eV (6%) either way. Those are all in Si, SiGe, SiC or SiO₂, and no other material's, passivant's or step's energy was checked."], "members": [{"member": "HF", "note": "The step is Si–N + HF → Si–F + H–N. In HSE06 and r²SCAN the step between the relaxed ends differs from its name, as N152–Si209 also forms and N167–Si185 also forms. In HSE06 and r²SCAN an atom over 5 Å away moves by over 0.4 Å between the ends, so the energies may include a change in the stack itself. In HSE06 and r²SCAN the top is that of the reactants' approach, and F245–H246 breaks between later images, so no rates are given. In HSE06 the path passes a well of at least 0.28 eV, so it is more than one step, and only one of its tops was climbed. In r²SCAN the path passes a well of at least 0.35 eV, so it is more than one step, and only one of its tops was climbed. ", "HSE06": 1.6, "HISS": 1.55, "r²SCAN": 1.31, "r²SCAN+rVV10": 1.1, "RPBE": 2.07}, {"member": "H₂", "note": "The step is Si–N + H₂ → Si–H + H–N. In HSE06 and r²SCAN the top is that of the reactants' approach, and H245–H246 breaks between later images, so no rates are given. ", "HSE06": 1.66, "HISS": 1.64, "r²SCAN": 1.6, "r²SCAN+rVV10": 1.49, "RPBE": 1.95}], "agreement": {"margin": 0.05, "all methods": {"on_each_member's_sign": {"agree": 2, "disagree": 0}, "on_each_pair's_order": {"agree": 0, "disagree": 1}}, "HISS against HSE06": {"on_each_member's_sign": {"agree": 2, "disagree": 0}, "on_each_pair's_order": {"agree": 1, "disagree": 0}, "mean_difference": -0.035, "mean_absolute_difference_as_percent_of_the_mean_size": 2.1, "mean_absolute_difference_in_changes_between_members_as_percent_of_their_mean_size": 50.0}, "r²SCAN against HSE06": {"on_each_member's_sign": {"agree": 2, "disagree": 0}, "on_each_pair's_order": {"agree": 1, "disagree": 0}, "mean_difference": -0.175, "mean_absolute_difference_as_percent_of_the_mean_size": 10.7, "mean_absolute_difference_in_changes_between_members_as_percent_of_their_mean_size": 383.3}, "r²SCAN+rVV10 against HSE06": {"on_each_member's_sign": {"agree": 2, "disagree": 0}, "on_each_pair's_order": {"agree": 1, "disagree": 0}, "mean_difference": -0.335, "mean_absolute_difference_as_percent_of_the_mean_size": 20.6, "mean_absolute_difference_in_changes_between_members_as_percent_of_their_mean_size": 550.0}, "RPBE against HSE06": {"on_each_member's_sign": {"agree": 2, "disagree": 0}, "on_each_pair's_order": {"agree": 0, "disagree": 1}, "mean_difference": 0.38, "mean_absolute_difference_as_percent_of_the_mean_size": 23.3, "mean_absolute_difference_in_changes_between_members_as_percent_of_their_mean_size": 300.0}}}]}